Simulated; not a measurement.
{"formula": "ZnNi2O3(O2)", "space_group": "Pmmn", "property": "altermagnetism and spin splitting", "method": {"name": "r²SCAN+U+rVV10 (U = 2.4 eV on Ni)", "program": "dft", "known_error": "Its classing of a given order agreed with a second analysis for all 137 antiferromagnets in our tests, so it is as sure as the calculated order and structure."}, "notes": ["These values belong to the calculated collinear order, which may well not be the real one, and another order would have others.", "The remaining notes are on the crystal's structure and ground state.", "r²SCAN+U+rVV10 can choose the wrong magnetic order, or give one to a crystal that really has none."], "caution": "The crystal's structure or ground state is in some doubt; see the notes after the results.", "values": {"is_altermagnet": false, "largest_spin_moment_within_a_sphere_μB": 1.38, "best_other_order_less_best_altermagnet_meV_per_magnetic_atom": -236}, "structure": {"origin_choice": 2, "cell": {"a": 3.778, "b": 10.46, "c": 5.573}, "sites": [["Zn", "2a", 0.25, 0.25, 0.2717], ["Ni", "4e", 0.25, 0.5974, 0.9827], ["O", "2b", 0.25, 0.75, 0.788], ["O", "4e", 0.25, 0.0793, 0.0831], ["O", "4e", 0.25, 0.6869, 0.2949]], "relaxed_in": "r²SCAN+U+rVV10 (U = 2.4 eV on Ni)", "starting_structure": "a calculated one from the Alexandria database"}, "ground_state": {"method": "r²SCAN+U+rVV10", "program": "dft", "energy_above_hull_meV_per_atom": 325, "magnetic_order": "antiferromagnetic", "kind_of_order_is_decided_in_this_method": false}, "notes_on_the_results": {"notes": ["In the calculated order, spins are parallel out to 4.95 Å, and opposed in 1/3 of the Ni–Ni pairs at 5.57 Å and in none at 6.03 Å. The real crystal's pattern can be another.", "It isn't an altermagnet, since a translation takes one spin's atoms to the other's, which makes the two spins' bands the same at every k-point. Of the orders that were searched, the best altermagnet lies 236 meV per Ni higher. That compares the best order of each sort on the structure and k-points of the search's rougher runs, and so leaves out what each gains by relaxing.", "The remaining notes are on the crystal's structure and ground state.", "The magnetic order is undecided, since the lowest states are too close to rank with confidence.", "The crystal's O₂ or O₃ groups have unpaired electrons, which r²SCAN+U+rVV10 spreads into a band. The superoxides of K, Rb and Cs are really insulators (Kováčik et al., 2012, arXiv:1206.1423), and this crystal may well be one too."]}}